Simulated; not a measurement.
{"formula": "LaRh2Bi2", "space_group": "P2_1/m", "property": "Bader charges", "method": {"name": "r²SCAN, with Bader's analysis of the density", "program": "our DFT code", "known_error": "In our tests on over 100 crystals, our DFT code's and VASP's mean charges of an element differed by 0.01 e in the median, and by about 0.3 e at most, in perchlorates, where our DFT code's match a calculation with all the electrons."}, "notes": ["Sites are numbered by element in the order of the structure's list, and are given only where an element's atoms differ by 0.05 e or more.", "A Bader charge is not an oxidation state: in a salt it's usually smaller, and in an alloy it also counts how the atoms share the space.", "Our own script averages the atoms' charges, and gives any maximum of the density on a bond between two like atoms of a non-metal or metalloid to those atoms.", "Electrons between the atoms, as in an electride, count as an atom's unless the density has a maximum there.", "The values leave out spin–orbit coupling."], "caution": "The crystal's structure or ground state is in some doubt; see the notes after the results.", "values": {"mean_charges_e": {"La": 1.58, "Rh": -0.79, "Bi": 0.0}, "charges_of_unlike_sites_e": {"Rh1": -0.85, "Rh2": -0.73}, "mean_basin_volumes_Å3": {"La": 23.8, "Rh": 21.9, "Bi": 25.5}}, "structure": {"cell": {"a": 4.846, "b": 4.793, "c": 10.235, "beta": 92.8}, "sites": [["La", "2e", 0.2209, 0.25, 0.2381], ["Rh", "2e", 0.2602, 0.25, 0.6226], ["Rh", "2e", 0.8249, 0.25, 0.0089], ["Bi", "2e", 0.3029, 0.25, 0.8813], ["Bi", "2e", 0.7491, 0.25, 0.5005]], "relaxed_in": "r²SCAN", "starting_structure": "a calculated one from the Alexandria database"}, "ground_state": {"method": "r²SCAN", "program": "our DFT code", "energy_above_hull_meV_per_atom": 13, "magnetic_order": "none"}, "notes_on_the_results": {"notes": ["The remaining notes are on the crystal's structure and ground state.", "Learned potentials relaxed some other structures of this formula and put them higher, and DFT didn't calculate them, so one may still be lower."]}, "run_times": {"this_property": ["Our DFT code, r²SCAN single point with Bader charges (10 atoms, 384 k-points): 17 s on 16 vCPUs (AMD EPYC)."]}}